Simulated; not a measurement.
{"formula": "Sr4Bi6O19", "space_group": "I23", "property": "large polarons", "method": {"name": "r²SCAN, by Fröhlich's model and Feynman's solution of it, from the band masses, the Born charges and the vibrations at Γ", "program": "dft", "known_error": "In our tests on six simple semiconductors and halides, the electrons' coupling lay within 20% of the value that follows from measurements in five (listed by Devreese, arXiv:cond-mat/0004497) and was half of it in CuCl (whose measured phonon we took from memory), and holes, edges of d or f bands and compounds of Pb, Bi or Po weren't tested."}, "notes": ["Spin–orbit coupling is left out. Where an edge is made of the levels of Bi, other than s levels, it can change that carrier's mass severalfold, and the other values change with the mass.", "Masses are in electron masses, at the polar phonons' energy from each band edge, and α is the Fröhlich coupling. The model leaves out short-range forces, which can trap a carrier whatever its α."], "caution": "Some of these results are doubtful; see the notes after them.", "values": {"electron_frohlich_coupling": 1.66, "electron_polaron_binding_meV": 81, "electron_polaron_mass_m_e": 0.52, "hole_frohlich_coupling": 13.3, "hole_polaron_binding_meV": null, "hole_polaron_mass_m_e": null, "mean_longitudinal_polar_phonon_meV": 48}, "structure": {"cell": {"a": 9.717}, "sites": [["Sr", "8c", 0.1433, 0.1433, 0.1433], ["Bi", "12e", 0.1665, 0.5, 0], ["O", "2a", 0, 0, 0], ["O", "12d", 0.3574, 0, 0], ["O", "24f", 0.0087, 0.2845, 0.6783]], "relaxed_in": "r²SCAN", "starting_structure": "a calculated one from the Alexandria database"}, "ground_state": {"method": "r²SCAN", "program": "dft", "energy_above_hull_meV_per_atom": 66, "magnetic_order": "none"}, "notes_on_the_results": {"notes": ["ε∞ is 4.47 and ε₀ is 14.0, and 1/ε∞ − 1/ε₀, as a mean over directions, is 0.153. The longitudinal polar modes that screen most lie between 17 and 77 meV. One mean stands for them only roughly.", "Electrons, at Γ: the conductivity mass is 0.38, and α uses ⟨√m⟩² = 0.38. Summed over the polar modes, α is 1.66, and with a mean phonon of 48 meV the length √(ħ/2mω) is 14.4 Å. The polaron is bound by 81.4 meV, and its mass is 0.52.", "Holes, at H: the conductivity mass is 16, and α uses ⟨√m⟩² = 25, over 3 bands. Summed over the polar modes, α is 13.33, and with a mean phonon of 48 meV the length √(ħ/2mω) is 1.8 Å. The polaron is bound by 1040 meV, and its mass is 13000. With the band's anisotropy, the coupling is taken to add to the polaron's mass as α = 15.04 would in a round band. The bands' mixing, which is left out, would make the polaron heavier. By direction and band, the masses run from about 10 to 150 or more, so one mass stands for them only roughly. The polaron's binding and mass count as no value, since so strongly coupled a carrier may well trap itself and hop, which a large polaron's model doesn't describe.", "With so narrow a calculated gap, ε∞ and a light band's mass can be far off, and the polarons' values with them.", "The remaining notes are on the crystal's structure and ground state.", "At its size, the gap in r²SCAN is typically 20 to 40% too narrow, by our tests, and can be under half the real one."]}, "run_times": {"this_property": ["r²SCAN DFPT Γ-point phonons, permittivity and Born charges with their ground state (29 atoms, 5×5×5 k-mesh, further k-points of its own for the field's response): 4.5 min on 16 vCPUs (AMD EPYC).", "r²SCAN single point with band energies, 2 runs (29 atoms, 4×4×4 k-mesh, bands at 56 k-points): 28 to 30 s each on 16 vCPUs (AMD EPYC).", "Together these used 87 vCPU-minutes."]}}